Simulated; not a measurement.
{"formula": "RhTe6I3", "space_group": "R-3c", "property": "point defect", "of": {"defect": "interstitial H"}, "method": {"name": "DD-RSH-CAM supercell at one k-point, with the atoms held where r²SCAN+rVV10 left them after a search in PBEsol, and corrected for its size", "program": "VASP 6.6.1, with our DFT code for the band gap and the permittivities, and pydefect 0.10.1 for the correction", "known_error": "Hydrogen's levels were 0.13 eV from measured ones on average in eight semiconductors."}, "notes": ["Charges from +1 to −1 were calculated, in a supercell of 60 atoms whose images lie 10.0 Å apart. There, at one mean-value k-point, away from Γ, VASP relaxed 13 defect structures with PBEsol, and then, with r²SCAN+rVV10, the best at each charge that the defect held. A relaxation stops, often at its first step in the second functional, once it is predicted to gain under 4 meV more in the first or 8 meV in the second, and that gain is counted. One that runs out of steps may have up to 50 meV left. The size correction (after Kumagai and Oba) uses a static permittivity of 14 to 43 by axis.", "Only its likeliest places were calculated, so a lower one may have been missed. Only the nearest neighbours are listed, so longer bonds may be left out.", "The remaining notes are on the crystal's structure and ground state.", "Without spin–orbit coupling, a narrow gap in r²SCAN+rVV10 of a compound of Sb, Te, Hg or Tl can be too wide as well as too narrow.", "With spin–orbit coupling a gap in r²SCAN+rVV10 is usually too narrow, so it needn't be nearer the real one than the gap without."], "caution": "The crystal's structure or ground state is in some doubt; see the notes after the results.", "values": {"host_band_gap_eV": 1.47, "stable_charges": [1, -1], "further_charges_may_be_stable": true, "transition_levels": [{"charges": "+1/-1", "above_valence_band_eV": 1.09, "below_conduction_band_eV": 0.37}]}, "structure": {"cell": {"a": 15.436, "c": 9.989}, "sites": [["Rh", "6a", 0, 0, 0.25], ["Te", "36f", 0.0679, 0.1635, 0.095], ["I", "18e", 0.7319, 0, 0.25]], "relaxed_in": "r²SCAN+rVV10", "starting_structure": "a calculated one from the Materials Project"}, "ground_state": {"method": "r²SCAN+rVV10", "program": "our DFT code", "energy_above_hull_meV_per_atom": 0, "magnetic_order": "none"}, "notes_on_the_results": {"notes": ["VASP then ran DD-RSH-CAM on four of the defect's structures and on the perfect cell, with the atoms held. Those are the states that were stable in r²SCAN or might become so, and the hybrid hasn't tested any other charge. The valence-band top is the perfect cell's highest level, moved by r²SCAN's step from its k-point to the true top, and the gap of 1.5 eV is DD-RSH-CAM's by our DFT code. These values leave out spin–orbit coupling, which narrows the ground state's gap by 0.11 eV. DD-RSH-CAM's share of exact exchange falls from 100% at short range to 8% at long range, which is the inverse of the crystal's electronic permittivity, and is half way between at 0.4 Å. Where a band edge is made of d levels whose shell isn't full, DD-RSH-CAM's gap can be far too wide: by 1 to 3 eV in the monoxides from MnO to NiO (Liu et al., 2020, J. Phys.: Condens. Matter 32, 015502). In our tests it is 0.7 eV too wide in TiO₂, whose shell is empty, and in LiCoO₂, whose cobalt has no moment, it is 6.5 eV where HSE06 gives 4.2.", "As the Fermi level rises through the gap, the defect's charge goes from +1 to −1. (+1/−1) lies 1.09 eV above the valence-band top and 0.37 eV below the conduction-band bottom. It takes more than one electron at once, but there the charge 0 lies 0.01 eV higher, so near that a negative U isn't shown.", "Counting from the valence-band top, the study from r²SCAN+rVV10's energies, in HSE06's gap of 1.4 eV, has (+1/0) at 1.02 eV; (0/−1) at 1.02 eV. That puts (+1/0) 0.41 eV and (0/−1) 0.41 eV below HSE06's conduction-band bottom.", "At a charge of +1, it has 2 I at 1.90 to 2.01 Å. At a charge of −1, it has 1 Te at 1.74 Å.", "The remaining notes are on the crystal's structure and ground state.", "The ground state's band edges weren't searched for again with spin–orbit coupling, so its gap with that may be too wide."]}, "run_times": {"this_property": ["Our DFT code, r²SCAN DFPT permittivity and Born charges with their ground state (20 atoms, 32 k-points, 250-point k-mesh for the density and further k-points of its own for the field's response): 9.3 min on 16 vCPUs (Intel Xeon).", "Our DFT code, RPA@r²SCAN dielectric matrix at one q-point with its ground state (20 atoms, 1 k-point, 2,866 empty bands, 100 eV screening cutoff): 2.4 min on 16 vCPUs (Intel Xeon).", "Our DFT code, DD-RSH-CAM single point (20 atoms, 3×3×3 k-mesh): 2.8 min on 32 vCPUs (Intel Xeon).", "Our DFT code, DD-RSH-CAM's screened stand-in single point with band energies (20 atoms, 3×3×3 k-mesh, bands at 5 k-points): 6.2 min on 32 vCPUs (Intel Xeon).", "Our DFT code, r²SCAN single point, 2 runs (20 atoms): 26 s (3×3×3 k-mesh) and 47 s (4×4×4 k-mesh) on 4 vCPUs (AMD EPYC).", "Our DFT code, r²SCAN single point with band energies, 2 runs (20 atoms, 3×3×3 k-mesh): 15 s (bands at 25 k-points) and 18 s (bands at 37 k-points) on 16 vCPUs (AMD EPYC).", "Our DFT code, r²SCAN single point with band energies (20 atoms, 3×3×3 k-mesh, bands at 4 k-points): 22 s on 4 vCPUs (Intel Xeon).", "Our DFT code, HSE06 single point with band energies (20 atoms, 3×3×3 k-mesh, bands at 5 k-points): 4.5 min on 32 vCPUs (Intel Xeon).", "Our DFT code, r²SCAN DFPT Γ-point phonons, permittivity and Born charges with their ground state (20 atoms, 32 k-points, 250-point k-mesh for the density and further k-points of its own for the field's response): 5.4 min on 16 vCPUs (AMD EPYC).", "pydefect, finite-size charge corrections, 19 runs: 2 to 8 s each on 4 vCPUs, summing to 54 s.", "Its runs, timed or not, include those on the perfect crystal, and the semilocal search for the defect's structures."]}}